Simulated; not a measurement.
{"formula": "Tl2Rh2SnS6", "space_group": "P-31m", "property": "effective masses", "method": {"name": "r²SCAN without spin–orbit coupling or phonons, as the bare bands' conductivity masses, averaged over each edge's carriers at 300 K", "program": "The DFT code and BoltzTraP2 26.3.1", "known_error": "We have no test on the edges of a gap that may lie between d levels, whose masses depend strongly on the functional."}, "notes": ["A carrier's mass is the harmonic mean over directions.", "The distance to the next band is the least at one k-point, among the states within 0.1 eV of the edge.", "Spin–orbit coupling on its heavy atoms can change the masses markedly.", "Coordinates of k are in the reciprocal axes of the conventional cell."], "caution": "The crystal's structure or ground state is in some doubt; see the notes after the results.", "structure": {"cell": {"a": 6.298, "c": 7.497}, "sites": [["Tl", "2c", "1/3", "2/3", 0], ["Rh", "2d", "1/3", "2/3", 0.5], ["Sn", "1b", 0, 0, 0.5], ["S", "6k", 0.3536, 0, 0.3308]], "relaxed_in": "r²SCAN", "starting_structure": "a calculated one from the Open Quantum Materials Database"}, "values": {"electron_mass_mₑ": 0.36, "electron_masses_by_direction_mₑ": {"in the ab plane": 0.39, "along c": 0.31}, "electron_density_of_states_mass_mₑ": 0.56, "effective_density_of_conduction_states_at_300_K_per_cm3": 1.1e+19, "conduction_bottom_at": "near k = (0.33, 0.33, 0.38)", "distance_to_the_next_conduction_band_eV": 1.09, "hole_mass_mₑ": 0.85, "hole_masses_by_direction_mₑ": {"in the ab plane": 2.5, "along c": 0.37}, "hole_density_of_states_mass_mₑ": 2.5, "effective_density_of_valence_states_at_300_K_per_cm3": 9.9e+19, "valence_top_at": "A", "distance_to_the_next_valence_band_eV": 0.0}, "ground_state": {"method": "r²SCAN", "program": "dft", "energy_above_hull_meV_per_atom": 0, "magnetic_order": "none"}, "notes_on_the_results": {"notes": ["The remaining notes are on the crystal's structure and ground state.", "Without spin–orbit coupling, a narrow gap in r²SCAN of a compound of Sb, Te, Hg or Tl can be too wide as well as too narrow."]}, "run_times": {"this_property": ["r²SCAN single point with band energies, 2 runs (11 atoms, 5×5×5 k-mesh): 6 s (bands at 1 k-point) and 13 s (bands at 40 k-points) on 4 vCPUs (AMD EPYC).", "r²SCAN single point with band energies, 5 runs (11 atoms, 5×5×5 k-mesh): from 6 s (bands at 320 k-points) to 12 s (bands at 244 k-points) on 16 vCPUs, summing to 46 s.", "BoltzTraP2, band interpolation and Boltzmann transport (11 atoms, 3 bands, 558 irreducible k-points): 20 s on 4 vCPUs (AMD EPYC).", "Together these used 15 vCPU-minutes."]}}